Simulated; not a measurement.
{"formula": "C6H2CaO4S", "space_group": "Pbcm", "property": "relaxed structure and formation energy", "method": {"name": "r²SCAN+rVV10", "program": "dft", "known_error": "On molecular and organic crystals with hydrogen in our tests, none with a Hubbard U, it put 14 formation energies 0.1 eV per atom below their measured enthalpies, and made volumes 5% too small, on average. Its competing phases and elements may have used any of our builds. Put on one zero, their energies agreed within 0.13 meV per atom in nine of ten, but about one magnetic run in fifty ended in another state."}, "notes": ["A learned potential took the relaxation's first steps, and DFT finished it. No distortion of lower symmetry was looked for, except any that an order of spins or orbitals brings, so the crystal may be unstable against one.", "The hull is built from a list of measured and predicted phases of these elements, in the same method. Most of those were relaxed by a learned potential and then loosely by DFT, which in a few left the potential's cell as it was.", "An organic compound can lie far above the hull and still keep, since its bonds change only over high barriers.", "The groups are judged by their atoms' distances, and leave out bonds to metals.", "A label such as C1 counts that element's sites, in the structure's order.", "The formation energy is relative to fcc Ca, H₂ molecules, graphite, O₂ molecules and orthorhombic S₈.", "Our list of phases has no other structure of this formula, so none was compared.", "The gap in r²SCAN+rVV10 is typically 20 to 30% too narrow, by our tests."], "values": {"formation_energy_eV_per_atom": -0.935, "energy_above_hull_meV_per_atom": 182, "cohesive_energy_eV_per_atom": 5.77, "band_gap_eV": 2.98, "gap_is_direct": false, "least_direct_gap_eV": 3.01, "density_g_per_cm3": 2.12, "volume_Å3_per_atom": 11.73, "magnetic_order": "none", "covalent_groups_of_non_metals_per_formula_unit": {"C6H2O4S": 1}, "dimensions_of_bonding": 3, "is_polar": false, "nearest_neighbours_Å": {"H–C": 1.08, "C–O": 1.25, "C–C": 1.38, "C–S": 1.71, "Ca–O": 2.29}, "neighbours": {"Ca": "6 O (2 at 2.29 and 4 at 2.37 Å)", "H": "1 C at 1.08 Å", "C1": "1 H at 1.08 Å and 2 C at 1.38 and 1.40 Å (C–C–C 112°)", "C2": "2 C at 1.38 and 1.47 Å (127° apart) and 1 S at 1.71 Å", "C3": "2 O at 1.25 and 1.28 Å (125° apart) and 1 C at 1.47 Å", "O1": "1 C at 1.28 Å and 2 Ca at 2.37 Å", "O2": "1 C at 1.25 Å and 1 Ca at 2.29 Å", "S": "2 C at 1.71 Å (91° apart)"}, "shortest_distances_of_other_pairs_Å": {"Ca–Ca": 3.79}, "lowest_mixture_of_other_formulas": [{"formula": "C", "share_of_atoms": 0.357}, {"formula": "CaCO3", "space_group": "Pnma", "share_of_atoms": 0.298, "formation_energy_eV_per_atom": -2.484, "structure_is_from": "the Materials Project"}, {"formula": "CaCO3·6H2O", "space_group": "C2/c", "share_of_atoms": 0.274, "formation_energy_eV_per_atom": -1.38, "structure_is_from": "the Materials Project"}, {"formula": "S", "share_of_atoms": 0.071}], "energy_above_that_mixture_meV_per_atom": 182}, "measured": ["Measured at an unlisted temperature: a = 5.333 Å, b = 6.898 Å and c = 18.141 Å (Chen et al., Crystal Growth & Design, 2012; COD 4507293). The relaxed volume is 1.5% smaller. In the measured cell, the relaxed fractional coordinates put every atom but H within 0.03 Å of its measured place, and every H within 0.16 Å. A measured place of H is often rough, above all where it was found with X-rays, which hardly see H and put it too near the atom that it is bonded to.", "Measured: volume 11.92 Å³/atom (293 K, diffraction)."], "structure": {"cell": {"a": 5.333, "b": 6.816, "c": 18.079}, "sites": [["Ca", "4c", 0.1562, 0.25, 0], ["H", "8e", 0.1058, 0.5265, 0.1768], ["C", "8e", 0.0479, 0.5219, 0.7112], ["C", "8e", 0.2679, 0.5951, 0.6822], ["C", "8e", 0.3366, 0.6124, 0.6036], ["O", "8e", 0.1686, 0.5641, 0.5562], ["O", "8e", 0.4482, 0.1712, 0.5877], ["S", "4d", 0.4725, 0.8332, 0.25]], "relaxed_in": "r²SCAN+rVV10", "before_relaxation": {"source": "a measured one from the Crystallography Open Database", "space_group": "Pbcm", "cell": {"a": 5.333, "b": 6.898, "c": 18.141}, "sites": [["Ca", "4c", 0.1581, 0.25, 0], ["H", "8e", 0.0839, 0.5227, 0.1826], ["C", "8e", 0.0492, 0.5216, 0.7111], ["C", "8e", 0.2666, 0.594, 0.6824], ["C", "8e", 0.3347, 0.6112, 0.6032], ["O", "8e", 0.1667, 0.5631, 0.5568], ["O", "8e", 0.4515, 0.1692, 0.5877], ["S", "4d", 0.4723, 0.8346, 0.25]]}}, "notes_on_the_results": {"notes": ["Through its 6 O, Ca shares edges with 2 Ca. That count leaves out C and S.", "The relaxed crystal is itself among the listed phases, and the Materials Project or the COD lists a sample in its space group.", "No moments survive from a start with parallel spins.", "The band gap is indirect, from a point near k = (0.33, 0, 0.17) to the zone-boundary point k = (0.5, 0, 0). At their nearest, the two edges' k-points lie 0.20 Å⁻¹ apart. The least direct gap lies at the zone-boundary point k = (0.5, 0, 0). Here k is in the reciprocal axes of the conventional cell."]}, "run_times": {"relaxation_and_ground_state": ["The learned potential PET-MAD, first guess at the structure, which DFT may not use (56 atoms): 22 s on 4 vCPUs (AMD EPYC).", "r²SCAN+rVV10 single point, 2 runs (56 atoms): 15 s (16 k-points, spin-polarised) and 17 s (60 k-points) on 16 vCPUs (AMD EPYC).", "r²SCAN+rVV10 relaxation (56 atoms, 16 k-points, 8 steps): 15 s on 16 vCPUs (AMD EPYC).", "r²SCAN+rVV10 single point with band energies, 3 runs (56 atoms, 16 k-points): from 14 s (bands at 6 k-points) to 23 s (bands at 35 k-points) on 16 vCPUs (AMD EPYC), summing to 53 s.", "Together these used 28 vCPU-minutes."]}}